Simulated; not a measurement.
{"formula": "Ti2Zn3Ga3", "space_group": "Pmmm", "property": "Bader charges", "method": {"name": "r²SCAN, with Bader's analysis of the density", "program": "our DFT code", "known_error": "In our tests on over 100 crystals, our DFT code's and VASP's mean charges of an element differed by 0.01 e in the median, and by about 0.3 e at most, in perchlorates, where our DFT code's match a calculation with all the electrons."}, "notes": ["A Bader charge is not an oxidation state: in a salt it's usually smaller, and in an alloy it also counts how the atoms share the space.", "Our own script averages the atoms' charges, and gives any maximum of the density on a bond between two like atoms of a non-metal or metalloid to those atoms.", "Electrons between the atoms, as in an electride, count as an atom's unless the density has a maximum there."], "structure": {"cell": {"a": 3.888, "b": 3.94, "c": 7.694}, "sites": [["Ti", "2q", 0, 0, 0.2543], ["Zn", "1e", 0, 0.5, 0], ["Zn", "2t", 0.5, 0.5, 0.243], ["Ga", "1b", 0.5, 0, 0], ["Ga", "1d", 0.5, 0, 0.5], ["Ga", "1g", 0, 0.5, 0.5]], "relaxed_in": "r²SCAN", "starting_structure": "a calculated one from the Open Quantum Materials Database"}, "values": {"mean_charges_e": {"Ti": 1.21, "Zn": -0.31, "Ga": -0.5}, "mean_basin_volumes_Å3": {"Ti": 10.9, "Zn": 15.0, "Ga": 17.0}}, "ground_state": {"method": "r²SCAN", "program": "our DFT code", "energy_above_hull_meV_per_atom": 0, "magnetic_order": "none"}, "run_times": {"this_property": ["Our DFT code, r²SCAN single point with Bader charges (8 atoms, 800 k-points): 39 s on 4 vCPUs (AMD EPYC)."]}}